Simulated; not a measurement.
{"material": "amorphous SiO₂/largely crystalline HfO₂ with an oxide layer of 75% Zr and 25% Ca", "family": "dipole layers between amorphous silica and largely crystalline hafnia", "design": {"dopant": "Zr", "codopant": "Ca", "share": 25}, "added_cations_1e14_per_cm2": {"Ca": 1.81, "Zr": 5.44}, "method": "Learned potentials made this structure. NEP89 quenched the two films, and PET-MAD relaxed them, and then, with every mass set to 25 u, melted the middle of the stack at 5000 K, held it at 3200 K for 4.5 ps, cooled it to 1400 K in 9 ps and then to 100 K, and relaxed it. r²SCAN at 500 eV (PAW, Γ point, dipole correction) then relaxed it for up to 12 steps, towards 0.12 eV/Å. Atoms tagged 0 stayed where the potentials put them, and those tagged 2 moved as one body. The undoped stacks' and crystalline oxides' values were calculated beforehand in the DFT code, with the same PAW files. A threshold shift is the vacuum step of a blank, which is the same stack with a layer of HfO₂, less this stack's.", "check_against_measurements": "This method missed its check: for six elements, differences between mean shifts were 0.32 V off, where 0.25 was allowed and predicting no change gives 0.44. That supports a large change's direction, and not its size. The other quantities are unchecked. No measured shift was compared for Ca. No measured shift was compared for Zr.", "limits": "There is no silicon channel, gate metal or fixed charge, and the layer was put at the interface by hand. The potentials have no explicit long-range electrostatics. PET-MAD's energies favour large dipoles more than r²SCAN's do, so it probably exaggerates differences between layers. The slab's free faces can set its gap. The melt's height is fixed by an assumed volume for each oxide, which the added thickness mostly repeats.", "note": "This is one small glass. Its step scatters from glass to glass by 0.6 to 1.2 V, depending on the layer, so only the mean of many is a prediction. A state's shares are as the DFT code divides it among the atoms, and another division would give other shares.", "zero_of_the_shifts": "The blank only adds HfO₂ to HfO₂, which should shift nothing, yet its vacuum step lies 0.26 ± 0.05 V from that of the stack with no layer, for an unknown cause. So the zero of these shifts is unsure by about that much, and those from the blank were mostly more negative than the measured ones.", "threshold_shift_of_all_cells_V": {"mean": -0.308, "standard_error": 0.065, "cells": 126, "mean_from_the_stack_with_no_layer": -0.053}, "r2SCAN": {"vacuum_step_hafnia_less_silica_eV": -1.509, "slab_gap_eV": 4.024, "highest_filled_state_shares": {"O": 0.95, "Si": 0.03, "Hf": 0.0, "Ca": 0.0, "Zr": 0.01}, "lowest_empty_state_shares": {"O": 0.4, "Si": 0.0, "Hf": 0.3, "Ca": 0.01, "Zr": 0.29}, "threshold_shift_V": -0.04, "largest_force_left_eV_per_angstrom": 0.076, "dopants": {"Ca": {"effective_coordination_number": 4.57, "oxygen_bond_angstrom": 2.364, "share_of_its_oxygens_on_Si": 0.44, "share_of_its_oxygens_on_Hf": 0.44}, "Zr": {"effective_coordination_number": 5.44, "oxygen_bond_angstrom": 2.085, "share_of_its_oxygens_on_Si": 0.29, "share_of_its_oxygens_on_Hf": 0.71}}, "Si_O_Si_bridges": 43, "oxygens_on_one_Si": 10, "O_O_bonds": 0}, "structure_from_the_learned_potentials": {"cell_angstrom": [10.5, 10.5, 29.0], "elements": "O O Si O O O O O O O Si O O O Si Si O O Si Si O O Si Si O O Si O Si Si O Si Si Si Si Si O Si Si O Si O Si O O O O O Si O O O O O O Si O O O O O O O Si O O Si O O O O O Hf O O Hf O O O O O Hf Hf Hf O Hf O O O O Hf O O O Hf O O Hf Hf O O O O O O O Hf O O O Hf Hf Hf O O O O O O O O Hf O O O Hf Hf Hf O Hf O Hf O O Hf O O O O Hf Hf Hf O O Ca O O O O O Zr O Zr Zr O O O Zr Zr Ca O Zr O O O O", "tags": "0101110100101101000010010111110001110000000001010000111101111101111110002112122122111122222122111122112112122111211221212211211212222112112212211111111111111111111111", "positions_angstrom": [[8.918, 8.432, 8.342], [3.135, 0.886, 11.828], [9.775, 1.052, 7.108], [7.777, 9.978, 9.969], [9.788, 8.599, 10.916], [6.052, 0.437, 11.494], [4.837, 8.443, 7.94], [9.109, 6.488, 12.999], [6.283, 1.078, 8.555], [0.777, 1.049, 6.52], [5.853, 9.689, 12.613], [5.702, 6.305, 5.511], [0.312, 0.504, 11.077], [5.006, 6.76, 9.97], [7.134, 6.383, 6.383], [0.27, 9.552, 11.786], [3.78, 4.45, 5.256], [2.109, 9.531, 5.396], [1.842, 8.138, 6.237], [5.511, 2.351, 7.91], [6.954, 8.542, 12.681], [2.535, 3.349, 7.21], [4.111, 5.93, 5.907], [7.871, 3.826, 10.309], [6.579, 3.515, 7.687], [1.808, 9.025, 11.736], [0.451, 1.533, 9.868], [4.238, 2.662, 13.525], [0.277, 10.003, 14.882], [8.506, 8.529, 9.911], [4.159, 5.885, 7.531], [8.142, 3.76, 7.409], [2.794, 3.078, 8.779], [2.882, 2.157, 12.813], [1.342, 4.077, 10.92], [9.758, 5.103, 12.481], [8.94, 2.442, 6.808], [2.239, 0.499, 6.094], [9.228, 8.556, 6.751], [8.087, 7.658, 5.982], [5.133, 6.892, 8.374], [8.111, 5.044, 6.384], [3.501, 2.99, 5.945], [4.367, 2.756, 8.978], [4.866, 2.257, 6.435], [0.183, 2.984, 10.553], [2.849, 6.98, 5.588], [6.535, 4.742, 10.3], [3.508, 9.333, 8.269], [3.264, 0.193, 7.375], [6.653, 6.576, 7.926], [2.259, 8.384, 7.806], [7.585, 7.26, 10.379], [0.583, 5.359, 11.539], [2.464, 3.514, 11.953], [3.187, 9.82, 11.416], [0.204, 7.961, 6.294], [2.221, 4.365, 9.584], [7.556, 2.232, 10.492], [5.955, 6.188, 12.381], [4.372, 9.092, 12.245], [1.62, 1.796, 13.744], [8.663, 4.085, 8.92], [6.88, 0.795, 10.102], [3.49, 9.715, 9.824], [8.631, 4.34, 11.614], [6.332, 6.284, 10.806], [1.936, 1.761, 9.243], [1.906, 9.872, 15.048], [9.102, 10.183, 6.499], [2.8, 1.732, 5.163], [9.939, 0.973, 8.728], [10.338, 8.115, 23.41], [2.679, 10.291, 18.073], [8.577, 10.02, 20.183], [6.838, 2.868, 23.413], [1.637, 5.414, 20.195], [1.591, 4.161, 23.785], [3.338, 1.392, 22.023], [4.95, 8.192, 19.073], [10.337, 9.367, 21.827], [3.338, 2.866, 23.411], [5.523, 1.886, 17.909], [10.446, 9.404, 19.658], [1.548, 0.165, 20.217], [8.907, 7.719, 16.763], [8.588, 1.722, 23.837], [3.338, 6.643, 22.025], [6.839, 6.642, 22.025], [8.587, 9.411, 23.785], [8.589, 5.53, 22.312], [6.418, 5.556, 17.857], [10.339, 6.645, 22.021], [1.587, 1.72, 23.835], [3.35, 3.871, 16.466], [8.399, 6.061, 15.839], [4.768, 0.345, 16.662], [10.415, 4.158, 19.659], [3.338, 8.116, 23.412], [5.088, 1.72, 23.836], [7.379, 8.543, 17.786], [7.393, 1.147, 15.837], [10.338, 1.394, 22.024], [5.305, 3.125, 16.322], [10.159, 7.779, 18.446], [5.089, 6.97, 23.837], [4.732, 6.722, 17.398], [6.837, 9.366, 21.828], [10.337, 4.117, 21.83], [7.008, 0.467, 18.206], [6.707, 9.475, 19.54], [8.883, 1.555, 17.209], [6.84, 8.115, 23.412], [1.512, 2.687, 16.793], [0.177, 5.227, 18.019], [5.084, 4.161, 23.785], [8.585, 4.162, 23.787], [9.102, 3.24, 16.114], [6.838, 1.393, 22.025], [5.04, 0.056, 20.127], [8.591, 6.97, 23.837], [5.088, 0.28, 22.312], [10.328, 0.159, 18.077], [3.514, 2.473, 18.19], [3.338, 4.116, 21.827], [3.486, 3.921, 19.759], [6.726, 4.434, 19.603], [1.587, 0.28, 22.31], [5.019, 5.383, 20.207], [5.088, 5.53, 22.312], [5.088, 9.41, 23.785], [8.587, 0.281, 22.312], [6.838, 4.115, 21.829], [1.711, 8.123, 19.908], [3.355, 9.296, 19.724], [1.586, 9.411, 23.783], [4.368, 5.584, 15.818], [8.592, 5.058, 20.139], [3.338, 9.365, 21.828], [10.338, 2.866, 23.413], [1.456, 6.626, 18.548], [1.587, 5.531, 22.312], [1.587, 6.97, 23.837], [5.35, 2.924, 19.706], [4.292, 4.956, 13.559], [1.675, 2.936, 19.909], [10.326, 9.743, 13.331], [10.129, 4.143, 13.691], [9.944, 2.478, 18.751], [3.222, 5.188, 18.105], [3.285, 9.451, 16.356], [7.631, 8.386, 15.2], [1.456, 1.541, 18.473], [7.396, 6.841, 13.818], [5.803, 10.392, 14.087], [10.191, 0.932, 15.476], [7.326, 3.07, 18.053], [0.564, 2.97, 14.971], [7.373, 4.388, 16.254], [6.27, 2.128, 14.056], [6.697, 4.648, 14.407], [6.503, 9.839, 16.033], [10.207, 8.783, 15.786], [4.976, 8.273, 16.096], [2.246, 4.225, 14.892], [2.788, 7.675, 17.375]]}, "structure_after_r2SCAN": {"cell_angstrom": [10.5, 10.5, 29.0], "elements": "O O Si O O O O O O O Si O O O Si Si O O Si Si O O Si Si O O Si O Si Si O Si Si Si Si Si O Si Si O Si O Si O O O O O Si O O O O O O Si O O O O O O O Si O O Si O O O O O Hf O O Hf O O O O O Hf Hf Hf O Hf O O O O Hf O O O Hf O O Hf Hf O O O O O O O Hf O O O Hf Hf Hf O O O O O O O O Hf O O O Hf Hf Hf O Hf O Hf O O Hf O O O O Hf Hf Hf O O Ca O O O O O Zr O Zr Zr O O O Zr Zr Ca O Zr O O O O", "tags": "0101110100101101000010010111110001110000000001010000111101111101111110002112122122111122222122111122112112122111211221212211211212222112112212211111111111111111111111", "positions_angstrom": [[8.918, 8.432, 8.342], [3.15, 0.943, 11.786], [9.775, 1.052, 7.108], [7.793, 10.002, 9.968], [9.807, 8.634, 10.909], [6.041, 0.482, 11.455], [4.837, 8.443, 7.94], [9.131, 6.585, 12.915], [6.283, 1.078, 8.555], [0.777, 1.049, 6.52], [5.854, 9.766, 12.589], [5.702, 6.305, 5.511], [0.324, 0.539, 11.069], [5.011, 6.769, 9.969], [7.134, 6.383, 6.383], [0.282, 9.594, 11.78], [3.78, 4.45, 5.256], [2.109, 9.531, 5.396], [1.842, 8.138, 6.237], [5.511, 2.351, 7.91], [6.96, 8.627, 12.647], [2.535, 3.349, 7.21], [4.111, 5.93, 5.907], [7.874, 3.848, 10.309], [6.579, 3.515, 7.687], [1.82, 9.065, 11.743], [0.449, 1.56, 9.86], [4.271, 2.751, 13.446], [0.336, 10.122, 14.842], [8.522, 8.555, 9.91], [4.159, 5.885, 7.531], [8.142, 3.76, 7.409], [2.794, 3.078, 8.779], [2.91, 2.232, 12.751], [1.339, 4.129, 10.866], [9.778, 5.194, 12.412], [8.94, 2.442, 6.808], [2.239, 0.499, 6.094], [9.228, 8.556, 6.751], [8.087, 7.658, 5.982], [5.133, 6.892, 8.374], [8.111, 5.044, 6.384], [3.501, 2.99, 5.945], [4.367, 2.756, 8.978], [4.866, 2.257, 6.435], [0.185, 3.019, 10.53], [2.849, 6.98, 5.588], [6.537, 4.761, 10.311], [3.508, 9.333, 8.269], [3.264, 0.193, 7.375], [6.653, 6.576, 7.926], [2.259, 8.384, 7.806], [7.602, 7.281, 10.369], [0.58, 5.43, 11.439], [2.476, 3.58, 11.889], [3.19, 9.868, 11.407], [0.204, 7.961, 6.294], [2.216, 4.394, 9.529], [7.568, 2.255, 10.491], [5.989, 6.267, 12.368], [4.371, 9.157, 12.261], [1.651, 1.895, 13.689], [8.663, 4.085, 8.92], [6.894, 0.818, 10.088], [3.491, 9.722, 9.82], [8.644, 4.383, 11.598], [6.348, 6.315, 10.796], [1.937, 1.769, 9.242], [1.97, 10.017, 14.956], [9.102, 10.183, 6.499], [2.8, 1.732, 5.163], [9.939, 0.973, 8.728], [10.41, 8.335, 23.31], [2.719, 10.458, 17.96], [8.654, 10.226, 20.093], [6.909, 3.088, 23.312], [1.684, 5.637, 20.095], [1.662, 4.381, 23.684], [3.41, 1.612, 21.923], [4.997, 8.409, 18.945], [10.408, 9.587, 21.726], [3.41, 3.086, 23.31], [5.583, 2.045, 17.85], [10.52, 9.596, 19.568], [1.622, 0.379, 20.122], [8.971, 7.846, 16.705], [8.66, 1.942, 23.737], [3.41, 6.863, 21.925], [6.911, 6.862, 21.924], [8.658, 9.631, 23.684], [8.66, 5.75, 22.212], [6.472, 5.722, 17.748], [10.41, 6.865, 21.921], [1.658, 1.94, 23.735], [3.409, 4.019, 16.382], [8.435, 6.195, 15.77], [4.859, 0.475, 16.635], [10.481, 4.366, 19.553], [3.41, 8.336, 23.312], [5.159, 1.94, 23.736], [7.469, 8.716, 17.725], [7.46, 1.285, 15.75], [10.409, 1.614, 21.924], [5.365, 3.269, 16.254], [10.21, 7.962, 18.4], [5.16, 7.19, 23.736], [4.784, 6.876, 17.288], [6.909, 9.586, 21.728], [10.409, 4.337, 21.73], [7.113, 0.666, 18.148], [6.793, 9.679, 19.449], [8.94, 1.704, 17.146], [6.911, 8.335, 23.311], [1.59, 2.844, 16.705], [0.237, 5.43, 17.907], [5.155, 4.381, 23.685], [8.656, 4.382, 23.686], [9.17, 3.377, 16.035], [6.91, 1.613, 21.925], [5.118, 0.275, 20.013], [8.662, 7.19, 23.737], [5.16, 0.5, 22.212], [10.397, 0.343, 18.004], [3.579, 2.638, 18.124], [3.409, 4.336, 21.726], [3.558, 4.116, 19.669], [6.792, 4.634, 19.497], [1.658, 0.501, 22.209], [5.088, 5.594, 20.1], [5.159, 5.751, 22.212], [5.159, 9.63, 23.685], [8.658, 0.501, 22.211], [6.909, 4.335, 21.728], [1.806, 8.334, 19.791], [3.436, 9.519, 19.621], [1.658, 9.631, 23.682], [4.428, 5.725, 15.718], [8.658, 5.265, 20.036], [3.41, 9.585, 21.727], [10.41, 3.086, 23.312], [1.518, 6.835, 18.45], [1.659, 5.751, 22.212], [1.658, 7.19, 23.737], [5.412, 3.136, 19.627], [4.283, 5.062, 13.48], [1.737, 3.159, 19.806], [10.331, 9.818, 13.316], [10.19, 4.267, 13.628], [10.025, 2.686, 18.64], [3.285, 5.362, 18.011], [3.357, 9.606, 16.258], [7.736, 8.531, 15.132], [1.517, 1.733, 18.394], [7.444, 6.944, 13.779], [5.828, 10.506, 14.044], [10.249, 1.051, 15.422], [7.39, 3.235, 17.98], [0.617, 3.091, 14.902], [7.433, 4.508, 16.166], [6.325, 2.252, 13.963], [6.769, 4.742, 14.325], [6.586, 9.977, 15.955], [10.309, 8.897, 15.77], [5.061, 8.419, 15.999], [2.312, 4.345, 14.799], [2.85, 7.831, 17.239]]}, "run_times": ["melt and quench of 2 cells with the learned potential PET-MAD, 64 runs (166 atoms): 1,982 to 6,646 s each on 4 vCPUs (AMD EPYC, Intel Xeon).", "r²SCAN relaxation, 126 runs (166 atoms): 110 to 870 s each on 16 vCPUs (AMD EPYC, Intel Xeon).", "HSE06 single point, 4 runs (166 atoms): 451 to 991 s each on 16 vCPUs (AMD EPYC, Intel Xeon)."]}